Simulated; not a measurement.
{"formula": "Cs2Ti(IO3)6", "space_group": "R-3", "property": "elastic stiffness", "method": {"name": "r²SCAN, from the stresses under strains of about 1% with the atoms relaxed, at 0 K", "program": "dft", "known_error": "In our tests of r²SCAN on semiconductors and insulators without moments, the bulk modulus was typically 6% from the measured one (167 crystals), and the shear modulus 4%, mostly too high (57)."}, "notes": ["The constants are the independent ones, in Voigt's notation, with x along a and y in the plane of a and b.", "The first three moduli are a polycrystal's, as Hill's means of Reuss's and Voigt's bounds, and they give the sound speeds and the Debye temperature. The hydrostatic bulk modulus is a single crystal's, in the limit of zero pressure. The minimum conductivity is Cahill's estimate of what vibrations alone would carry in the same solid fully disordered, at high temperature, and isn't the crystal's.", "An elastically stable crystal can still have unstable vibrations.", "The values leave out spin–orbit coupling.", "The remaining notes are on the crystal's structure and ground state.", "In a wide-gap oxide of Ti, V, Nb, Ta, Mo or W, the gap in r²SCAN is typically 0 to 15% below the measured edge of absorption, by our tests."], "values": {"bulk_modulus_GPa": 26.0, "shear_modulus_GPa": 20.5, "young_modulus_GPa": 48.7, "poisson_ratio": 0.19, "elastically_stable": true, "elastic_constants_GPa": {"C11": 63.6, "C12": 19.4, "C13": 5.2, "C33": 51.4, "C44": 17.8, "C14": -3.5, "C15": 3.7}, "density_g_per_cm3": 4.88, "hydrostatic_bulk_modulus_GPa": 25.6, "bulk_modulus_bounds_GPa": [25.6, 26.5], "shear_modulus_bounds_GPa": [19.6, 21.5], "universal_anisotropy_index": 0.52, "bulk_over_shear_modulus": 1.27, "young_moduli_along_x_y_z_GPa": [54.9, 54.9, 50.7], "linear_compressibilities_along_x_y_z_per_TPa": [11.0, 11.0, 17.2], "longitudinal_sound_speed_km_per_s": 3.31, "transverse_sound_speed_km_per_s": 2.05, "mean_sound_speed_km_per_s": 2.26, "debye_temperature_K": 261, "minimum_lattice_thermal_conductivity_W_per_m_K": 0.62}, "structure": {"cell": {"a": 11.715, "c": 11.699}, "sites": [["Cs", "6c", 0, 0, 0.3364], ["Ti", "3a", 0, 0, 0], ["I", "18f", 0.0244, 0.4061, 0.7741], ["O", "18f", 0.0359, 0.5736, 0.3623], ["O", "18f", 0.0468, 0.1492, 0.1016], ["O", "18f", 0.0554, 0.535, 0.1311]], "relaxed_in": "r²SCAN", "starting_structure": "a measured one from the Crystallography Open Database"}, "ground_state": {"method": "r²SCAN", "program": "dft", "energy_above_hull_meV_per_atom": 0, "magnetic_order": "none"}, "run_times": {"this_property": ["r²SCAN relaxation in a fixed cell for the elastic constants, 5 runs (27 atoms, 54 k-points): from 18 s (5 steps) to 53 s (6 steps) on 16 vCPUs (AMD EPYC), summing to 3.4 min."]}}